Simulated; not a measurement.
{"formula": "PbS", "space_group": "P6_3/mmc", "property": "band gap under pressure", "method": {"name": "r²SCAN+rVV10, from cells of slightly less and more volume with the shape and atoms relaxed, at 0 K", "program": "dft", "known_error": "In our tests of r²SCAN on nine mostly stiff crystals without moments, the gap's dE/d ln V was on average 1.0 eV from the measured one and its dE/dP 7 meV per GPa, though a soft crystal's error per GPa can be many times that."}, "notes": ["The remaining notes are on the crystal's structure and ground state.", "Without spin–orbit coupling, the gap in r²SCAN+rVV10 of a compound of Pb, Bi or Po can be far wider than the real one, as it is in PbTe and Bi₂Te₃.", "With spin–orbit coupling a gap in r²SCAN+rVV10 is usually too narrow, so it needn't be nearer the real one than the gap without."], "caution": "Some of these results are doubtful; see the notes after them.", "structure": {"cell": {"a": 4.092, "c": 7.317}, "sites": [["Pb", "2a", 0, 0, 0], ["S", "2c", "1/3", "2/3", 0.25]], "relaxed_in": "r²SCAN+rVV10", "starting_structure": "a calculated one from the Open Quantum Materials Database"}, "values": {"gap_slope_with_pressure_meV_per_GPa": -90.4, "gap_slope_with_log_volume_eV": 5.18, "least_direct_gap_slope_with_log_volume_eV": 2.43, "hydrostatic_bulk_modulus_GPa": 57.4}, "measured": ["Measured on PbS (Fm-3m): bulk modulus 52.8 GPa.", "Measured on PbS (cubic, Fm-3m): bulk modulus 62 GPa (293 K, polycrystal average from single-crystal data).", "Measured on PbS (Fm-3m): bulk modulus 52.9 GPa.", "Measured on PbS (Fm-3m): pressure slope of the gap -91 meV/GPa (295 K, direct gap, optical absorption edge).", "Measured on PbS (Fm-3m): pressure slope of the gap -91.5 meV/GPa (conduction minimum at L)."], "ground_state": {"method": "r²SCAN+rVV10", "program": "dft", "energy_above_hull_meV_per_atom": 68, "band_gap_eV": 0.1, "band_gap_with_spin_orbit_eV": 0.0, "magnetic_order": "none"}, "notes_on_the_results": {"notes": ["With 1% less and more volume (steps of 0.01 in ln V), and the shape and atoms relaxed, the pressure changes by +0.58 and −0.56 GPa, which is a bulk modulus of 57.4 GPa. Each 1% of volume changes a by 0.42% and c by 0.16%.", "The r²SCAN+rVV10 gap changes by −53 meV when squeezed and by +51 meV when stretched, so dE/d ln V is 5.18 eV and dE/dP is −90.4 meV per GPa.", "The least direct gap changes by −25 meV when squeezed and by +24 meV when stretched, so its dE/d ln V is 2.43 eV and its dE/dP is −42.4 meV per GPa.", "Spin–orbit coupling closes the gap in r²SCAN+rVV10, so these values, which leave it out, may be far off.", "The remaining notes are on the crystal's structure and ground state.", "The crystal lies 68 meV per atom above another structure of this formula, a measured one (COD 9013402) in space group Fm-3m."]}, "run_times": {"this_property": ["r²SCAN+rVV10 relaxation in a fixed cell, 5 runs (4 atoms, 405 k-points, 1 step): 7 to 10 s each on 4 vCPUs (Intel Xeon), summing to 44 s.", "r²SCAN+rVV10 single point with band energies, 2 runs (4 atoms): 8 s (320 k-points, bands at 125 k-points) and 9 s (405 k-points, bands at 169 k-points) on 4 vCPUs (Intel Xeon).", "Together these used 4.1 vCPU-minutes."]}}